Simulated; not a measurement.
{"formula": "Ta2CN", "space_group": "P4/mmm", "property": "core-level shift in X-ray photoemission", "of": {"line": "Ta 4f", "reference": "tantalum, in space group 229"}, "method": {"name": "r²SCAN without spin–orbit coupling, with a core electron lifted to the Fermi level on one atom in a supercell of 32 atoms, and the valence electrons relaxed (ΔSCF). Our own script subtracts the reference crystal's result", "program": "VASP 6.6.1", "known_error": "In our tests on 43 lines of metals it missed the measured shifts by 0.3 eV on average, and Pd's and Pt's in intermetallics were about 0.6 too high."}, "notes": ["The sites of Ta are numbered as the structure lists them, and a value without a site is the mean over its atoms.", "A positive shift is a higher binding energy than the reference's. The initial-state part is from the level's depth in the ground state, and the screening part is positive where the hole is screened less well than in the reference. Satellites, vibrations and surfaces are left out.", "The level's depth is from the crystal's own cell, and the screening part from two runs of the supercell with the same settings, with the hole and without. There the hole's atom is a species of its own, and the others may have softer PAW files.", "The reference was calculated at its measured structure."], "values": {"binding_energy_from_the_fermi_level_eV": 23.89, "binding_energy_shift_eV": 2.29, "initial_state_part_eV": 2.25, "screening_part_eV": 0.04, "binding_energy_from_the_fermi_level_by_site_eV": {"Ta1": 23.97, "Ta2": 23.8}, "binding_energy_shift_by_site_eV": {"Ta1": 2.37, "Ta2": 2.2}, "initial_state_part_by_site_eV": {"Ta1": 2.38, "Ta2": 2.12}, "screening_part_by_site_eV": {"Ta1": -0.01, "Ta2": 0.08}, "counted_from": "the Fermi level", "reference_counted_from": "the Fermi level"}, "structure": {"cell": {"a": 3.129, "c": 4.434}, "sites": [["Ta", "1a", 0, 0, 0], ["Ta", "1d", 0.5, 0.5, 0.5], ["C", "1b", 0, 0, 0.5], ["N", "1c", 0.5, 0.5, 0]], "relaxed_in": "r²SCAN", "starting_structure": "an ordered model of a disordered alloy, made by putting other elements into a structure from the Materials Project or the Crystallography Open Database and relaxing it with the learned potential PET-OMat"}, "ground_state": {"method": "r²SCAN", "program": "our DFT code", "energy_above_hull_meV_per_atom": 178, "magnetic_order": "none"}, "notes_on_the_results": {"notes": ["The remaining notes are on the crystal's structure and ground state.", "Another structure of this formula, one from the Materials Project in space group I4_1/amd, lies 20 meV per atom below the crystal."]}, "run_times": {"this_property": ["VASP, r²SCAN ground state with its core levels, 2 runs: 19 s (1 atom, 23×23×23 k-mesh) and 43 s (4 atoms, 4,840 k-points) on 16 vCPUs (AMD EPYC).", "VASP, r²SCAN ΔSCF core-level binding energy from a ground state and a core-hole run, 3 runs (4×4×4 k-mesh): from 3.9 min (32 atoms) to 5.0 min (27 atoms) on 16 vCPUs, summing to 13 min.", "Together these used 3.7 vCPU-hours.", "Its runs, timed or not, include those on its reference."]}}